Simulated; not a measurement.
{"formula": "BaMg2PtIn", "space_group": "I4mm", "property": "optical response and colour of a metal", "method": {"name": "r²SCAN", "program": "dft", "known_error": "In our tests on 21 metals, its reflectance near 633 nm missed the measured one by 4 percentage points in the median, but by 19 to 28 in copper, TiN and AuAl₂, and in an earlier test by 38 in VN."}, "notes": ["The spectrum is that of independent particles, without local fields or spin–orbit coupling. The free electrons' damping isn't calculated, but taken as 0.1 eV. The transitions between bands are smeared by 0.1 eV, and their lifetimes, which would smooth peaks and dips, are left out.", "A reflectance is a flat surface's at normal incidence, and the colour is that of its mirror reflection in daylight. They and ε are means over polarisations. The film is free-standing and has that mean ε, and the sunlight is AM1.5G. The sphere is far smaller than the wavelength, and a value for a range is a mean over photon energy.", "The lowest plasmon is taken as the first energy at which ε₁ rises through zero with an ε₂ under 2, or under 5 if that zero is sharp. The strongest peak of energy loss can lie far higher. Over 8 eV ε₁ often grazes zero, so the plasmon can be many eV wide, and another zero could have counted. Its energy hasn't been tested against measurement."], "structure": {"cell": {"a": 4.567, "c": 12.575}, "sites": [["Ba", "2a", 0, 0, 0], ["Mg", "4b", 0, 0.5, 0.2284], ["Pt", "2a", 0, 0, 0.6083], ["In", "2a", 0, 0, 0.3852]], "relaxed_in": "r²SCAN", "starting_structure": "a calculated one from the Open Quantum Materials Database"}, "values": {"unscreened_plasma_energy_of_free_electrons_eV": 4.79, "polarisation_of_plasmon_and_onset": "none, as they are those of the mean ε", "lowest_plasmon_eV": 9.75, "interband_onset_eV": null, "reflectance_percent": {"450 nm": 54, "550 nm": 59, "633 nm": 64, "650 nm": 66}, "permittivity_at_633_nm": {"ε1": -8.3, "ε2": 10}, "interband_ε2": {"0.5 eV": 84, "0.75 eV": 50, "1 eV": 28, "1.25 eV": 21, "1.5 eV": 19, "2 eV": 10, "3 eV": 6.6, "5 eV": 4.4}, "plasmonic_quality_−ε1/ε2_at_633_nm": 0.8, "colour_CIELAB": {"L*": 82, "a*": 2, "b*": 6, "C*": 6}, "sunlight_absorbed_by_an_opaque_piece_percent": 32, "daylight_through_a_10_nm_film_percent": 39, "width_of_hyperbolic_range_eV": 0.0, "absorption_of_a_small_sphere_in_water_um2_per_um3": {"400 to 700 nm": 29, "700 to 1350 nm": 5.0}, "mean_interband_ε2_from_800_to_2500_nm": 36}, "ground_state": {"method": "r²SCAN", "program": "dft", "energy_above_hull_meV_per_atom": 113, "magnetic_order": "none"}, "notes_on_the_results": {"notes": ["The free electrons' plasma energy is 4.79 eV (4.8 across c and 4.7 along c). With the transitions between bands, the lowest plasmon lies at 9.75 eV, where the mean ε₁ rises through zero and ε₂, with the free electrons' part, is 1.0.", "The mean ε₂ of the transitions between bands is already over 1 at 0.3 eV, the lowest energy that is looked at, so no onset is given. A clear window, in which it stays under 1 just above the plasmon, is looked for only where the plasmon lies under 5 eV.", "At 633 nm, by axis, ε is −7.0 + 11i across c and −11 + 8.6i along c. Depending on the polarisation, it reflects 60% across c and 72% along c, a contrast of 11 points by the unrounded values.", "The absorption of a small sphere of it in water has no strong, clear peak between 0.5 and 5 eV, but rises to 106 μm² per μm³ by 5 eV. The sphere's plasmon needs ε₁ near −3.5 and a small ε₂."]}, "run_times": {"this_property": ["r²SCAN single point with independent-particle optics (5 atoms, 512 k-points, 80 bands, k·p interpolation between the k-points): 35 s on 4 vCPUs (AMD EPYC)."]}}